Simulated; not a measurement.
{"formula": "Sr9Ni7O21", "space_group": "R-3c", "property": "infrared spectrum", "method": {"name": "r²SCAN+U (U = 2.4 eV on Ni), from the harmonic vibrations at Γ and the Born charges, with those charges from Berry phases, and with the electronic permittivity in HSE06", "program": "dft", "known_error": "In our tests of r²SCAN on 200 measured infrared and Raman lines of 41 crystals, half of the frequencies were within 1.6% and nine in ten within 7%, soft ones worst, but no intensity was compared with a measurement; none of those tests was on a magnet."}, "notes": ["In our tests HSE06's electronic permittivity was 5% below the measured one in MnO, and 7 to 25% below PBEsol+U's in four oxides.", "By symmetry, the optical modes are 17A1g + 36Eg, seen in Raman spectra alone; 19A2u + 37Eu, seen in infrared spectra alone; and 18A1u + 19A2g, seen in neither.", "Only a few kinds of bond are examined in naming a mode's motion, so it may also stretch others.", "The lines are at their harmonic, transverse frequencies. Stability away from Γ wasn't calculated. Intensities are areas, averaged over directions and for a mole of the formula as it's written. A relative one has the largest as 100, and is null where symmetry forbids the line. Brackets give the direction of the field that is absorbed. Only the main shares of the kinetic energy are given.", "The remaining notes are on the crystal's structure and ground state.", "In our tests on oxides of divalent Mn or Ni, the gap in r²SCAN with a U was mostly too narrow, by up to 1.8 eV.", "r²SCAN+U can choose the wrong magnetic order, or give one to a crystal that really has none."], "caution": "The crystal's structure or ground state is in some doubt; see the notes after the results.", "structure": {"cell": {"a": 9.486, "c": 35.733}, "sites": [["Sr", "18e", 0.3255, 0, 0.25], ["Sr", "36f", 0.0033, 0.3582, 0.3618], ["Ni", "6b", 0, 0, 0], ["Ni", "12c", 0, 0, 0.0683], ["Ni", "12c", 0, 0, 0.1407], ["Ni", "12c", 0, 0, 0.2152], ["O", "18e", 0.8504, 0, 0.25], ["O", "36f", 0.0251, 0.1655, 0.4015], ["O", "36f", 0.0007, 0.1599, 0.3152], ["O", "36f", 0.0191, 0.162, 0.5326]], "relaxed_in": "r²SCAN+U (U = 2.4 eV on Ni)", "starting_structure": "a calculated one from the Materials Project"}, "values": {"infrared_active_lines": 56, "strongest_line_cm-1": 190, "its_intensity_km_per_mol": 3218, "total_intensity_km_per_mol": 20521, "highest_polar_longitudinal_frequency_cm-1": 693, "lines": [{"frequency_cm-1": 39, "symmetry": "A2g", "relative_intensity": null, "raman_active": false, "kinetic_energy": "O 44%, Sr 43%"}, {"frequency_cm-1": 72, "symmetry": "Eg", "relative_intensity": null, "raman_active": true, "kinetic_energy": "Sr 44%, Ni 30%, O 26%"}, {"frequency_cm-1": 74, "symmetry": "A2u (∥ c)", "relative_intensity": 1, "raman_active": false, "kinetic_energy": "O 39%, Sr 38%, Ni 22%"}, {"frequency_cm-1": 79, "symmetry": "Eu (⊥ c)", "relative_intensity": 2, "raman_active": false, "kinetic_energy": "Sr 67%, O 19%"}, {"frequency_cm-1": 89, "symmetry": "Eu (⊥ c)", "relative_intensity": 0, "raman_active": false, "kinetic_energy": "Sr 78%"}, {"frequency_cm-1": 91, "symmetry": "Eg", "relative_intensity": null, "raman_active": true, "kinetic_energy": "Sr 74%, Ni 20%"}, {"frequency_cm-1": 95, "symmetry": "A1u", "relative_intensity": null, "raman_active": false, "kinetic_energy": "Sr 40%, Ni 40%, O 20%"}, {"frequency_cm-1": 101, "symmetry": "A2u (∥ c)", "relative_intensity": 0, "raman_active": false, "kinetic_energy": "Sr 73%, Ni 19%"}, {"frequency_cm-1": 101, "symmetry": "A1g", "relative_intensity": null, "raman_active": true, "kinetic_energy": "Sr 83%"}, {"frequency_cm-1": 102, "symmetry": "Eg", "relative_intensity": null, "raman_active": true, "kinetic_energy": "Sr 92%"}, {"frequency_cm-1": 103, "symmetry": "Eu (⊥ c)", "relative_intensity": 0, "raman_active": false, "kinetic_energy": "Sr 79%"}, {"frequency_cm-1": 105, "symmetry": "Eg", "relative_intensity": null, "raman_active": true, "kinetic_energy": "Ni 49%, Sr 33%, O 18%"}, {"frequency_cm-1": 107, "symmetry": "A1u", "relative_intensity": null, "raman_active": false, "kinetic_energy": "Sr 76%"}, {"frequency_cm-1": 109, "symmetry": "A2g", "relative_intensity": null, "raman_active": false, "kinetic_energy": "Sr 76%, Ni 20%"}, {"frequency_cm-1": 112, "symmetry": "Eu (⊥ c)", "relative_intensity": 4, "raman_active": false, "kinetic_energy": "Sr 75%"}, {"frequency_cm-1": 115, "symmetry": "A1g", "relative_intensity": null, "raman_active": true, "kinetic_energy": "Ni 49%, Sr 39%"}, {"frequency_cm-1": 115, "symmetry": "Eu (⊥ c)", "relative_intensity": 0, "raman_active": false, "kinetic_energy": "Sr 61%, Ni 32%"}, {"frequency_cm-1": 116, "symmetry": "Eg", "relative_intensity": null, "raman_active": true, "kinetic_energy": "Sr 96%"}, {"frequency_cm-1": 118, "symmetry": "A1u", "relative_intensity": null, "raman_active": false, "kinetic_energy": "Sr 79%, Ni 18%"}, {"frequency_cm-1": 119, "symmetry": "Eu (⊥ c)", "relative_intensity": 2, "raman_active": false, "kinetic_energy": "Sr 53%, Ni 33%"}, {"frequency_cm-1": 120, "symmetry": "A2g", "relative_intensity": null, "raman_active": false, "kinetic_energy": "Ni 42%, Sr 33%, O 25%"}, {"frequency_cm-1": 122, "symmetry": "A2u (∥ c)", "relative_intensity": 25, "raman_active": false, "kinetic_energy": "Sr 62%, O 23%"}, {"frequency_cm-1": 124, "symmetry": "Eu (⊥ c)", "relative_intensity": 1, "raman_active": false, "kinetic_energy": "Ni 39%, Sr 37%, O 23%"}, {"frequency_cm-1": 127, "symmetry": "Eg", "relative_intensity": null, "raman_active": true, "kinetic_energy": "Sr 72%, Ni 22%"}, {"frequency_cm-1": 129, "symmetry": "Eg", "relative_intensity": null, "raman_active": true, "kinetic_energy": "Sr 77%"}, {"frequency_cm-1": 132, "symmetry": "A2g", "relative_intensity": null, "raman_active": false, "kinetic_energy": "Sr 97%"}, {"frequency_cm-1": 132, "symmetry": "A1g", "relative_intensity": null, "raman_active": true, "kinetic_energy": "Sr 67%, O 22%"}, {"frequency_cm-1": 137, "symmetry": "A1u", "relative_intensity": null, "raman_active": false, "kinetic_energy": "Sr 82%"}, {"frequency_cm-1": 144, "symmetry": "A2u (∥ c)", "relative_intensity": 0, "raman_active": false, "kinetic_energy": "Sr 86%"}, {"frequency_cm-1": 146, "symmetry": "Eu (⊥ c)", "relative_intensity": 0, "raman_active": false, "kinetic_energy": "Sr 57%, O 22%, Ni 21%"}, {"frequency_cm-1": 147, "symmetry": "A2g", "relative_intensity": null, "raman_active": false, "kinetic_energy": "Sr 79%"}, {"frequency_cm-1": 150, "symmetry": "A1g", "relative_intensity": null, "raman_active": true, "kinetic_energy": "Sr 93%"}, {"frequency_cm-1": 151, "symmetry": "Eg", "relative_intensity": null, "raman_active": true, "kinetic_energy": "Sr 83%"}, {"frequency_cm-1": 154, "symmetry": "Eg", "relative_intensity": null, "raman_active": true, "kinetic_energy": "Sr 42%, O 38%, Ni 21%"}, {"frequency_cm-1": 158, "symmetry": "Eu (⊥ c)", "relative_intensity": 1, "raman_active": false, "kinetic_energy": "Sr 69%, Ni 17%"}, {"frequency_cm-1": 161, "symmetry": "A2u (∥ c)", "relative_intensity": 12, "raman_active": false, "kinetic_energy": "Sr 45%, O 38%, Ni 16%"}, {"frequency_cm-1": 163, "symmetry": "A2g", "relative_intensity": null, "raman_active": false, "kinetic_energy": "O 45%, Sr 43%"}, {"frequency_cm-1": 164, "symmetry": "Eg", "relative_intensity": null, "raman_active": true, "kinetic_energy": "Sr 67%, Ni 22%"}, {"frequency_cm-1": 165, "symmetry": "A1g", "relative_intensity": null, "raman_active": true, "kinetic_energy": "Sr 68%, O 28%"}, {"frequency_cm-1": 171, "symmetry": "Eu (⊥ c)", "relative_intensity": 0, "raman_active": false, "kinetic_energy": "Sr 80%, O 17%"}, {"frequency_cm-1": 177, "symmetry": "Eg", "relative_intensity": null, "raman_active": true, "kinetic_energy": "Sr 43%, O 34%, Ni 22%"}, {"frequency_cm-1": 178, "symmetry": "A2u (∥ c)", "relative_intensity": 24, "raman_active": false, "kinetic_energy": "Sr 44%, Ni 33%, O 23%"}, {"frequency_cm-1": 182, "symmetry": "Eg", "relative_intensity": null, "raman_active": true, "kinetic_energy": "Sr 60%, O 28%"}, {"frequency_cm-1": 182, "symmetry": "A2g", "relative_intensity": null, "raman_active": false, "kinetic_energy": "Sr 52%, O 32%, Ni 16%"}, {"frequency_cm-1": 185, "symmetry": "Eu (⊥ c)", "relative_intensity": 12, "raman_active": false, "kinetic_energy": "Sr 46%, O 32%, Ni 22%"}, {"frequency_cm-1": 187, "symmetry": "A1u", "relative_intensity": null, "raman_active": false, "kinetic_energy": "Sr 49%, O 35%, Ni 16%"}, {"frequency_cm-1": 189, "symmetry": "Eg", "relative_intensity": null, "raman_active": true, "kinetic_energy": "Sr 49%, Ni 27%, O 23%"}, {"frequency_cm-1": 190, "symmetry": "Eu (⊥ c)", "relative_intensity": 100, "raman_active": false, "kinetic_energy": "Sr 40%, O 34%, Ni 27%"}, {"frequency_cm-1": 190, "symmetry": "Eu (⊥ c)", "relative_intensity": 10, "raman_active": false, "kinetic_energy": "Ni 39%, Sr 32%, O 29%"}, {"frequency_cm-1": 199, "symmetry": "Eg", "relative_intensity": null, "raman_active": true, "kinetic_energy": "Ni 42%, O 35%, Sr 24%"}, {"frequency_cm-1": 200, "symmetry": "Eu (⊥ c)", "relative_intensity": 0, "raman_active": false, "kinetic_energy": "O 36%, Ni 36%, Sr 28%"}, {"frequency_cm-1": 203, "symmetry": "A2g", "relative_intensity": null, "raman_active": false, "kinetic_energy": "O 54%, Sr 43%"}, {"frequency_cm-1": 207, "symmetry": "A1g", "relative_intensity": null, "raman_active": true, "kinetic_energy": "O 49%, Sr 30%, Ni 21%"}, {"frequency_cm-1": 208, "symmetry": "Eu (⊥ c)", "relative_intensity": 3, "raman_active": false, "kinetic_energy": "O 38%, Ni 38%, Sr 24%"}, {"frequency_cm-1": 209, "symmetry": "Eg", "relative_intensity": null, "raman_active": true, "kinetic_energy": "Ni 39%, O 37%, Sr 24%"}, {"frequency_cm-1": 210, "symmetry": "A1u", "relative_intensity": null, "raman_active": false, "kinetic_energy": "Ni 46%, Sr 35%, O 19%"}, {"frequency_cm-1": 210, "symmetry": "A2u (∥ c)", "relative_intensity": 0, "raman_active": false, "kinetic_energy": "Sr 50%, O 33%, Ni 18%"}, {"frequency_cm-1": 216, "symmetry": "A2u (∥ c)", "relative_intensity": 5, "raman_active": false, "kinetic_energy": "O 60%, Sr 28%"}, {"frequency_cm-1": 222, "symmetry": "Eu (⊥ c)", "relative_intensity": 0, "raman_active": false, "kinetic_energy": "O 56%, Ni 38%"}, {"frequency_cm-1": 222, "symmetry": "A2u (∥ c)", "relative_intensity": 47, "raman_active": false, "kinetic_energy": "O 52%, Ni 30%, Sr 19%"}, {"frequency_cm-1": 223, "symmetry": "A1u", "relative_intensity": null, "raman_active": false, "kinetic_energy": "O 73%, Sr 25%"}, {"frequency_cm-1": 228, "symmetry": "Eg", "relative_intensity": null, "raman_active": true, "kinetic_energy": "O 78%, Ni 16%"}, {"frequency_cm-1": 236, "symmetry": "A2g", "relative_intensity": null, "raman_active": false, "kinetic_energy": "O 56%, Ni 23%, Sr 20%"}, {"frequency_cm-1": 239, "symmetry": "Eu (⊥ c)", "relative_intensity": 0, "raman_active": false, "kinetic_energy": "O 77%"}, {"frequency_cm-1": 263, "symmetry": "A1g", "relative_intensity": null, "raman_active": true, "kinetic_energy": "O 65%, Ni 21%"}, {"frequency_cm-1": 263, "symmetry": "A1u", "relative_intensity": null, "raman_active": false, "kinetic_energy": "O 85%"}, {"frequency_cm-1": 266, "symmetry": "Eg", "relative_intensity": null, "raman_active": true, "kinetic_energy": "O 85%"}, {"frequency_cm-1": 278, "symmetry": "Eg", "relative_intensity": null, "raman_active": true, "kinetic_energy": "O 87%", "motion": "stretches Ni–O"}, {"frequency_cm-1": 282, "symmetry": "A2g", "relative_intensity": null, "raman_active": false, "kinetic_energy": "O 86%"}, {"frequency_cm-1": 284, "symmetry": "A1g", "relative_intensity": null, "raman_active": true, "kinetic_energy": "O 89%"}, {"frequency_cm-1": 289, "symmetry": "A2g", "relative_intensity": null, "raman_active": false, "kinetic_energy": "O 56%, Ni 40%"}, {"frequency_cm-1": 294, "symmetry": "A1g", "relative_intensity": null, "raman_active": true, "kinetic_energy": "O 89%"}, {"frequency_cm-1": 316, "symmetry": "Eu (⊥ c)", "relative_intensity": 0, "raman_active": false, "kinetic_energy": "O 69%, Ni 29%"}, {"frequency_cm-1": 328, "symmetry": "A2u (∥ c)", "relative_intensity": 0, "raman_active": false, "kinetic_energy": "O 99%"}, {"frequency_cm-1": 330, "symmetry": "Eg", "relative_intensity": null, "raman_active": true, "kinetic_energy": "O 74%, Ni 24%"}, {"frequency_cm-1": 330, "symmetry": "A1u", "relative_intensity": null, "raman_active": false, "kinetic_energy": "O 66%, Ni 31%"}, {"frequency_cm-1": 333, "symmetry": "Eu (⊥ c)", "relative_intensity": 2, "raman_active": false, "kinetic_energy": "O 65%, Ni 34%"}, {"frequency_cm-1": 333, "symmetry": "A1g", "relative_intensity": null, "raman_active": true, "kinetic_energy": "O 60%, Ni 39%"}, {"frequency_cm-1": 338, "symmetry": "A2g", "relative_intensity": null, "raman_active": false, "kinetic_energy": "O 93%"}, {"frequency_cm-1": 347, "symmetry": "Eu (⊥ c)", "relative_intensity": 0, "raman_active": false, "kinetic_energy": "O 68%, Ni 31%"}, {"frequency_cm-1": 347, "symmetry": "A2u (∥ c)", "relative_intensity": 2, "raman_active": false, "kinetic_energy": "O 97%"}, {"frequency_cm-1": 350, "symmetry": "A1u", "relative_intensity": null, "raman_active": false, "kinetic_energy": "O 96%"}, {"frequency_cm-1": 355, "symmetry": "A2u (∥ c)", "relative_intensity": 11, "raman_active": false, "kinetic_energy": "O 74%, Ni 25%"}, {"frequency_cm-1": 374, "symmetry": "Eg", "relative_intensity": null, "raman_active": true, "kinetic_energy": "O 94%"}, {"frequency_cm-1": 377, "symmetry": "Eg", "relative_intensity": null, "raman_active": true, "kinetic_energy": "O 98%"}, {"frequency_cm-1": 382, "symmetry": "Eu (⊥ c)", "relative_intensity": 1, "raman_active": false, "kinetic_energy": "O 92%"}, {"frequency_cm-1": 392, "symmetry": "Eg", "relative_intensity": null, "raman_active": true, "kinetic_energy": "O 95%"}, {"frequency_cm-1": 393, "symmetry": "A1u", "relative_intensity": null, "raman_active": false, "kinetic_energy": "O 61%, Ni 38%"}, {"frequency_cm-1": 397, "symmetry": "A2g", "relative_intensity": null, "raman_active": false, "kinetic_energy": "O 79%, Ni 20%"}, {"frequency_cm-1": 398, "symmetry": "Eu (⊥ c)", "relative_intensity": 1, "raman_active": false, "kinetic_energy": "O 81%, Ni 19%"}, {"frequency_cm-1": 405, "symmetry": "Eu (⊥ c)", "relative_intensity": 0, "raman_active": false, "kinetic_energy": "O 77%, Ni 23%"}, {"frequency_cm-1": 411, "symmetry": "Eu (⊥ c)", "relative_intensity": 0, "raman_active": false, "kinetic_energy": "O 74%, Ni 26%"}, {"frequency_cm-1": 412, "symmetry": "Eg", "relative_intensity": null, "raman_active": true, "kinetic_energy": "O 80%, Ni 19%"}, {"frequency_cm-1": 422, "symmetry": "Eg", "relative_intensity": null, "raman_active": true, "kinetic_energy": "O 69%, Ni 31%"}, {"frequency_cm-1": 428, "symmetry": "Eg", "relative_intensity": null, "raman_active": true, "kinetic_energy": "O 71%, Ni 28%"}, {"frequency_cm-1": 429, "symmetry": "A2u (∥ c)", "relative_intensity": 6, "raman_active": false, "kinetic_energy": "O 65%, Ni 35%"}, {"frequency_cm-1": 431, "symmetry": "Eu (⊥ c)", "relative_intensity": 0, "raman_active": false, "kinetic_energy": "O 93%"}, {"frequency_cm-1": 433, "symmetry": "Eu (⊥ c)", "relative_intensity": 1, "raman_active": false, "kinetic_energy": "O 93%"}, {"frequency_cm-1": 437, "symmetry": "A1g", "relative_intensity": null, "raman_active": true, "kinetic_energy": "O 55%, Ni 45%"}, {"frequency_cm-1": 441, "symmetry": "Eg", "relative_intensity": null, "raman_active": true, "kinetic_energy": "O 98%"}, {"frequency_cm-1": 444, "symmetry": "Eg", "relative_intensity": null, "raman_active": true, "kinetic_energy": "O 97%"}, {"frequency_cm-1": 445, "symmetry": "A1u", "relative_intensity": null, "raman_active": false, "kinetic_energy": "O 51%, Ni 49%"}, {"frequency_cm-1": 446, "symmetry": "Eu (⊥ c)", "relative_intensity": 0, "raman_active": false, "kinetic_energy": "O 91%"}, {"frequency_cm-1": 454, "symmetry": "Eg", "relative_intensity": null, "raman_active": true, "kinetic_energy": "O 92%"}, {"frequency_cm-1": 463, "symmetry": "Eu (⊥ c)", "relative_intensity": 6, "raman_active": false, "kinetic_energy": "O 90%", "motion": "stretches Ni–O"}, {"frequency_cm-1": 466, "symmetry": "Eu (⊥ c)", "relative_intensity": 0, "raman_active": false, "kinetic_energy": "O 92%"}, {"frequency_cm-1": 472, "symmetry": "A2g", "relative_intensity": null, "raman_active": false, "kinetic_energy": "O 94%"}, {"frequency_cm-1": 473, "symmetry": "A1g", "relative_intensity": null, "raman_active": true, "kinetic_energy": "O 95%"}, {"frequency_cm-1": 479, "symmetry": "A2u (∥ c)", "relative_intensity": 3, "raman_active": false, "kinetic_energy": "O 78%, Ni 21%"}, {"frequency_cm-1": 486, "symmetry": "Eg", "relative_intensity": null, "raman_active": true, "kinetic_energy": "O 93%", "motion": "stretches Ni–O"}, {"frequency_cm-1": 488, "symmetry": "Eu (⊥ c)", "relative_intensity": 0, "raman_active": false, "kinetic_energy": "O 95%", "motion": "stretches Ni–O"}, {"frequency_cm-1": 501, "symmetry": "A1u", "relative_intensity": null, "raman_active": false, "kinetic_energy": "O 76%, Ni 23%"}, {"frequency_cm-1": 518, "symmetry": "A2u (∥ c)", "relative_intensity": 72, "raman_active": false, "kinetic_energy": "O 65%, Ni 35%", "motion": "stretches Ni–O"}, {"frequency_cm-1": 518, "symmetry": "A1u", "relative_intensity": null, "raman_active": false, "kinetic_energy": "O 66%, Ni 34%", "motion": "stretches Ni–O"}, {"frequency_cm-1": 522, "symmetry": "A2g", "relative_intensity": null, "raman_active": false, "kinetic_energy": "O 63%, Ni 37%", "motion": "stretches Ni–O"}, {"frequency_cm-1": 534, "symmetry": "A1g", "relative_intensity": null, "raman_active": true, "kinetic_energy": "O 66%, Ni 34%", "motion": "stretches Ni–O"}, {"frequency_cm-1": 543, "symmetry": "A2u (∥ c)", "relative_intensity": 58, "raman_active": false, "kinetic_energy": "O 60%, Ni 39%", "motion": "stretches Ni–O"}, {"frequency_cm-1": 555, "symmetry": "Eu (⊥ c)", "relative_intensity": 8, "raman_active": false, "kinetic_energy": "O 90%", "motion": "stretches Ni–O"}, {"frequency_cm-1": 556, "symmetry": "Eg", "relative_intensity": null, "raman_active": true, "kinetic_energy": "O 95%", "motion": "stretches Ni–O"}, {"frequency_cm-1": 560, "symmetry": "Eu (⊥ c)", "relative_intensity": 0, "raman_active": false, "kinetic_energy": "O 82%, Ni 18%", "motion": "stretches Ni–O"}, {"frequency_cm-1": 560, "symmetry": "Eg", "relative_intensity": null, "raman_active": true, "kinetic_energy": "O 97%", "motion": "stretches Ni–O"}, {"frequency_cm-1": 570, "symmetry": "Eg", "relative_intensity": null, "raman_active": true, "kinetic_energy": "O 94%", "motion": "stretches Ni–O"}, {"frequency_cm-1": 572, "symmetry": "Eg", "relative_intensity": null, "raman_active": true, "kinetic_energy": "O 88%", "motion": "stretches Ni–O"}, {"frequency_cm-1": 584, "symmetry": "A2g", "relative_intensity": null, "raman_active": false, "kinetic_energy": "O 85%", "motion": "stretches Ni–O"}, {"frequency_cm-1": 588, "symmetry": "A2g", "relative_intensity": null, "raman_active": false, "kinetic_energy": "O 94%", "motion": "stretches Ni–O"}, {"frequency_cm-1": 589, "symmetry": "Eu (⊥ c)", "relative_intensity": 26, "raman_active": false, "kinetic_energy": "O 76%, Ni 24%", "motion": "stretches Ni–O"}, {"frequency_cm-1": 589, "symmetry": "A2u (∥ c)", "relative_intensity": 13, "raman_active": false, "kinetic_energy": "O 97%", "motion": "stretches Ni–O"}, {"frequency_cm-1": 595, "symmetry": "Eu (⊥ c)", "relative_intensity": 59, "raman_active": false, "kinetic_energy": "O 72%, Ni 28%", "motion": "stretches Ni–O"}, {"frequency_cm-1": 603, "symmetry": "A2u (∥ c)", "relative_intensity": 18, "raman_active": false, "kinetic_energy": "O 78%, Ni 22%", "motion": "stretches Ni–O"}, {"frequency_cm-1": 607, "symmetry": "A1u", "relative_intensity": null, "raman_active": false, "kinetic_energy": "O 78%, Ni 22%", "motion": "stretches Ni–O"}, {"frequency_cm-1": 609, "symmetry": "A1g", "relative_intensity": null, "raman_active": true, "kinetic_energy": "O 74%, Ni 26%", "motion": "stretches Ni–O"}, {"frequency_cm-1": 610, "symmetry": "Eg", "relative_intensity": null, "raman_active": true, "kinetic_energy": "O 69%, Ni 31%", "motion": "stretches Ni–O"}, {"frequency_cm-1": 622, "symmetry": "A1g", "relative_intensity": null, "raman_active": true, "kinetic_energy": "O 95%", "motion": "stretches Ni–O"}, {"frequency_cm-1": 623, "symmetry": "Eu (⊥ c)", "relative_intensity": 27, "raman_active": false, "kinetic_energy": "O 74%, Ni 25%", "motion": "stretches Ni–O"}, {"frequency_cm-1": 630, "symmetry": "A2g", "relative_intensity": null, "raman_active": false, "kinetic_energy": "O 96%", "motion": "stretches Ni–O"}, {"frequency_cm-1": 641, "symmetry": "A1u", "relative_intensity": null, "raman_active": false, "kinetic_energy": "O 93%", "motion": "stretches Ni–O"}, {"frequency_cm-1": 642, "symmetry": "A1g", "relative_intensity": null, "raman_active": true, "kinetic_energy": "O 97%", "motion": "stretches Ni–O"}, {"frequency_cm-1": 646, "symmetry": "A1u", "relative_intensity": null, "raman_active": false, "kinetic_energy": "O 72%, Ni 27%", "motion": "stretches Ni–O"}, {"frequency_cm-1": 647, "symmetry": "Eu (⊥ c)", "relative_intensity": 51, "raman_active": false, "kinetic_energy": "O 75%, Ni 25%", "motion": "stretches Ni–O"}, {"frequency_cm-1": 650, "symmetry": "Eg", "relative_intensity": null, "raman_active": true, "kinetic_energy": "O 81%, Ni 19%", "motion": "stretches Ni–O"}, {"frequency_cm-1": 663, "symmetry": "Eg", "relative_intensity": null, "raman_active": true, "kinetic_energy": "O 81%, Ni 19%", "motion": "stretches Ni–O"}, {"frequency_cm-1": 670, "symmetry": "Eu (⊥ c)", "relative_intensity": 7, "raman_active": false, "kinetic_energy": "O 77%, Ni 23%", "motion": "stretches Ni–O"}, {"frequency_cm-1": 673, "symmetry": "A2u (∥ c)", "relative_intensity": 11, "raman_active": false, "kinetic_energy": "O 81%, Ni 19%", "motion": "stretches Ni–O"}, {"frequency_cm-1": 675, "symmetry": "A1u", "relative_intensity": null, "raman_active": false, "kinetic_energy": "O 84%, Ni 16%", "motion": "stretches Ni–O"}, {"frequency_cm-1": 679, "symmetry": "A1g", "relative_intensity": null, "raman_active": true, "kinetic_energy": "O 90%", "motion": "stretches Ni–O"}, {"frequency_cm-1": 696, "symmetry": "A2g", "relative_intensity": null, "raman_active": false, "kinetic_energy": "O 84%", "motion": "stretches Ni–O"}]}, "ground_state": {"method": "r²SCAN+U", "program": "dft", "energy_above_hull_meV_per_atom": 3, "magnetic_order": "antiferromagnetic", "kind_of_order_is_decided_in_this_method": false}, "notes_on_the_results": {"notes": ["The Born charges, as means over directions and each element's atoms, are 2.74 for Sr, 2.23 for Ni and −1.92 for O. A line's dipole needn't follow from the mean Born charges, since their principal values run from 1.79 to 3.28 for Sr, from 1.18 to 4.64 for Ni and from −2.91 to −0.92 for O.", "The remaining notes are on the crystal's structure and ground state.", "The magnetic order is undecided, since the lowest states are too close to rank with confidence."]}, "run_times": {"this_property": ["r²SCAN+U finite-difference Γ-point phonons with their ground state (74 atoms, 25 k-points, spin-polarised): 3.5 h on 16 vCPUs (Intel Xeon).", "r²SCAN+U single point with Berry-phase polarisation, 38 runs (74 atoms, 3×3×3 k-mesh, spin-polarised): 55 s to 8.8 min each on 16 vCPUs, summing to 2.9 h.", "HSE06 single point (74 atoms, 2×2×2 k-mesh, spin-polarised): 5.5 min on 16 vCPUs (Intel Xeon).", "HSE06 DFPT permittivity and Born charges with their ground state (74 atoms, 2×2×2 k-mesh, further k-points of its own for the field's response, spin-polarised): 36 min on 32 vCPUs (Intel Xeon).", "Together these used 123 vCPU-hours."]}}